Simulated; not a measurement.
{"series": "Ions by the loss of SH from Sn(SH)ₙ, in the gas", "what_changes": "the number of SH ligands, n", "about": "These values are gathered from the members' own records, and the series may have further members that aren't given here. A pair of members is compared in the methods that have both. The methods disagree on it if two put it in opposite orders, each by more than any stated margin, and it's otherwise too close to tell if one is within that margin. Signs are counted likewise. A percentage is null where the mean size is within the margin. Agreement between methods doesn't show that they're right.", "quantities": [{"quantity": "the threshold at 0 K of dissociative attachment, with the electron on what is lost, in eV", "methods_and_checks": ["A threshold is the least energy that an electron has to bring for the parts at rest, with no barrier or resonance calculated, and a negative one means that the step gives out energy. Single points in PySCF, in a triple-zeta basis with diffuse functions (quadruple zeta for CCSD(T)), on ωB97X-D3(BJ) structures, with a shared spin–orbit shift and, unless the value is vertical, zero-point energy. A member may never have been made. Each ion has the lowest form that any start reached. Other isomers weren't searched for, and may lie lower. Thresholds of attachment aren't checked against measurements."], "members": [{"member": "e⁻ + Sn(SH) → Sn + SH⁻", "note": "One determinant may give only part of the spin–orbit lowering of the free Sn, so thresholds that produce it may be too high.", "ωB97M-V": 0.7, "PBE0-D3(BJ)": 0.83, "r²SCAN-D4": 0.84, "B2GP-PLYP-D3(BJ)": 0.81, "CCSD(T)": 0.68}, {"member": "e⁻ + Sn(SH)2 → Sn(SH) + SH⁻", "ωB97M-V": 0.81, "PBE0-D3(BJ)": 0.91, "r²SCAN-D4": 0.88, "B2GP-PLYP-D3(BJ)": 0.93, "CCSD(T)": 0.83}, {"member": "e⁻ + Sn(SH)3 → Sn(SH)2 + SH⁻", "ωB97M-V": -1.01, "PBE0-D3(BJ)": -0.85, "r²SCAN-D4": -0.85, "B2GP-PLYP-D3(BJ)": -0.99, "CCSD(T)": -1.06}, {"member": "e⁻ + Sn(SH)4 → Sn(SH)3 + SH⁻", "ωB97M-V": 0.62, "PBE0-D3(BJ)": 0.63, "r²SCAN-D4": 0.52, "B2GP-PLYP-D3(BJ)": 0.66, "CCSD(T)": 0.66}], "agreement": {"margin": 0.05, "all methods": {"on_each_member's_sign": {"agree": 4, "disagree": 0}, "on_each_pair's_order": {"agree": 4, "disagree": 0, "too_close_to_tell": 2}}, "PBE0-D3(BJ) against ωB97M-V": {"on_each_member's_sign": {"agree": 4, "disagree": 0}, "on_each_pair's_order": {"agree": 6, "disagree": 0}, "mean_difference": 0.1, "mean_absolute_difference_as_percent_of_the_mean_size": 12.7, "mean_absolute_difference_in_changes_between_members_as_percent_of_their_mean_size": 8.7}, "r²SCAN-D4 against ωB97M-V": {"on_each_member's_sign": {"agree": 4, "disagree": 0}, "on_each_pair's_order": {"agree": 5, "disagree": 0, "too_close_to_tell": 1}, "mean_difference": 0.0675, "mean_absolute_difference_as_percent_of_the_mean_size": 15.0, "mean_absolute_difference_in_changes_between_members_as_percent_of_their_mean_size": 15.3}, "B2GP-PLYP-D3(BJ) against ωB97M-V": {"on_each_member's_sign": {"agree": 4, "disagree": 0}, "on_each_pair's_order": {"agree": 6, "disagree": 0}, "mean_difference": 0.0725, "mean_absolute_difference_as_percent_of_the_mean_size": 9.2, "mean_absolute_difference_in_changes_between_members_as_percent_of_their_mean_size": 6.7}, "CCSD(T) against ωB97M-V": {"on_each_member's_sign": {"agree": 4, "disagree": 0}, "on_each_pair's_order": {"agree": 5, "disagree": 0, "too_close_to_tell": 1}, "mean_difference": -0.0025, "mean_absolute_difference_as_percent_of_the_mean_size": 4.1, "mean_absolute_difference_in_changes_between_members_as_percent_of_their_mean_size": 5.6}}}, {"quantity": "the threshold at 0 K of dissociative ionisation, in eV", "methods_and_checks": ["A threshold is the least energy that an electron has to bring for the parts at rest, with no barrier or resonance calculated, and a negative one means that the step gives out energy. Single points in PySCF, in a triple-zeta basis with diffuse functions (quadruple zeta for CCSD(T)), on ωB97X-D3(BJ) structures, with a shared spin–orbit shift and, unless the value is vertical, zero-point energy. A member may never have been made. Each ion has the lowest form that any start reached. Other isomers weren't searched for, and may lie lower. The check that follows covers only the members that are marked as within it. On 16 measured thresholds of dissociative ionisation (of halomethanes, three hydrides and three carbonyls), ωB97M-V is off by a mean of 0.25 eV (2.1%), which passes the limit of 3% that was set beforehand, as do its trends."], "members": [{"member": "e⁻ + Sn(SH) → Sn⁺ + SH + 2 e⁻", "ωB97M-V": 10.01, "PBE0-D3(BJ)": 10.17, "r²SCAN-D4": 10.3, "B2GP-PLYP-D3(BJ)": 10.05, "CCSD(T)": 10.07}, {"member": "e⁻ + Sn(SH)2 → Sn(SH)⁺ + SH + 2 e⁻", "ωB97M-V": 10.08, "PBE0-D3(BJ)": 10.15, "r²SCAN-D4": 10.21, "B2GP-PLYP-D3(BJ)": 10.09, "CCSD(T)": 10.1}, {"member": "e⁻ + Sn(SH)3 → Sn(SH)2⁺ + SH + 2 e⁻", "ωB97M-V": 10.06, "PBE0-D3(BJ)": 10.06, "r²SCAN-D4": 10.05, "B2GP-PLYP-D3(BJ)": 10.0, "CCSD(T)": 10.06}, {"member": "e⁻ + Sn(SH)4 → Sn(SH)3⁺ + SH + 2 e⁻", "ωB97M-V": 10.08, "PBE0-D3(BJ)": 10.04, "r²SCAN-D4": 10.02, "B2GP-PLYP-D3(BJ)": 10.02, "CCSD(T)": 10.09}], "agreement": {"margin": 0.05, "all methods": {"on_each_member's_sign": {"agree": 4, "disagree": 0}, "on_each_pair's_order": {"agree": 0, "disagree": 2, "too_close_to_tell": 4}}, "PBE0-D3(BJ) against ωB97M-V": {"on_each_member's_sign": {"agree": 4, "disagree": 0}, "on_each_pair's_order": {"agree": 0, "disagree": 1, "too_close_to_tell": 5}, "mean_difference": 0.0475, "mean_absolute_difference_as_percent_of_the_mean_size": 0.7, "mean_absolute_difference_in_changes_between_members_as_percent_of_their_mean_size": null}, "r²SCAN-D4 against ωB97M-V": {"on_each_member's_sign": {"agree": 4, "disagree": 0}, "on_each_pair's_order": {"agree": 0, "disagree": 2, "too_close_to_tell": 4}, "mean_difference": 0.0875, "mean_absolute_difference_as_percent_of_the_mean_size": 1.2, "mean_absolute_difference_in_changes_between_members_as_percent_of_their_mean_size": null}, "B2GP-PLYP-D3(BJ) against ωB97M-V": {"on_each_member's_sign": {"agree": 4, "disagree": 0}, "on_each_pair's_order": {"agree": 0, "disagree": 0, "too_close_to_tell": 6}, "mean_difference": -0.0175, "mean_absolute_difference_as_percent_of_the_mean_size": 0.4, "mean_absolute_difference_in_changes_between_members_as_percent_of_their_mean_size": null}, "CCSD(T) against ωB97M-V": {"on_each_member's_sign": {"agree": 4, "disagree": 0}, "on_each_pair's_order": {"agree": 0, "disagree": 0, "too_close_to_tell": 6}, "mean_difference": 0.0225, "mean_absolute_difference_as_percent_of_the_mean_size": 0.2, "mean_absolute_difference_in_changes_between_members_as_percent_of_their_mean_size": null}}}, {"quantity": "the threshold at 0 K of dissociative attachment, with the electron on what remains, in eV", "methods_and_checks": ["A threshold is the least energy that an electron has to bring for the parts at rest, with no barrier or resonance calculated, and a negative one means that the step gives out energy. Single points in PySCF, in a triple-zeta basis with diffuse functions (quadruple zeta for CCSD(T)), on ωB97X-D3(BJ) structures, with a shared spin–orbit shift and, unless the value is vertical, zero-point energy. A member may never have been made. Each ion has the lowest form that any start reached. Other isomers weren't searched for, and may lie lower. Thresholds of attachment aren't checked against measurements."], "members": [{"member": "e⁻ + Sn(SH) → Sn⁻ + SH", "ωB97M-V": 1.86, "PBE0-D3(BJ)": 1.77, "r²SCAN-D4": 1.69, "B2GP-PLYP-D3(BJ)": 1.87, "CCSD(T)": 1.7}, {"member": "e⁻ + Sn(SH)2 → Sn(SH)⁻ + SH", "ωB97M-V": 1.96, "PBE0-D3(BJ)": 1.92, "r²SCAN-D4": 1.84, "B2GP-PLYP-D3(BJ)": 2.01, "CCSD(T)": 1.9}, {"member": "e⁻ + Sn(SH)3 → Sn(SH)2⁻ + SH", "ωB97M-V": 0.09, "PBE0-D3(BJ)": 0.16, "r²SCAN-D4": 0.14, "B2GP-PLYP-D3(BJ)": 0.08, "CCSD(T)": 0.03}, {"member": "e⁻ + Sn(SH)4 → Sn(SH)3⁻ + SH", "ωB97M-V": -0.25, "PBE0-D3(BJ)": -0.21, "r²SCAN-D4": -0.29, "B2GP-PLYP-D3(BJ)": -0.3, "CCSD(T)": -0.29}], "agreement": {"margin": 0.05, "all methods": {"on_each_member's_sign": {"agree": 3, "disagree": 0, "too_close_to_tell": 1}, "on_each_pair's_order": {"agree": 6, "disagree": 0}}, "PBE0-D3(BJ) against ωB97M-V": {"on_each_member's_sign": {"agree": 4, "disagree": 0}, "on_each_pair's_order": {"agree": 6, "disagree": 0}, "mean_difference": -0.005, "mean_absolute_difference_as_percent_of_the_mean_size": 5.8, "mean_absolute_difference_in_changes_between_members_as_percent_of_their_mean_size": 6.7}, "r²SCAN-D4 against ωB97M-V": {"on_each_member's_sign": {"agree": 4, "disagree": 0}, "on_each_pair's_order": {"agree": 6, "disagree": 0}, "mean_difference": -0.07, "mean_absolute_difference_as_percent_of_the_mean_size": 9.1, "mean_absolute_difference_in_changes_between_members_as_percent_of_their_mean_size": 8.8}, "B2GP-PLYP-D3(BJ) against ωB97M-V": {"on_each_member's_sign": {"agree": 4, "disagree": 0}, "on_each_pair's_order": {"agree": 6, "disagree": 0}, "mean_difference": 0.0, "mean_absolute_difference_as_percent_of_the_mean_size": 2.9, "mean_absolute_difference_in_changes_between_members_as_percent_of_their_mean_size": 3.8}, "CCSD(T) against ωB97M-V": {"on_each_member's_sign": {"agree": 3, "disagree": 0, "too_close_to_tell": 1}, "on_each_pair's_order": {"agree": 6, "disagree": 0}, "mean_difference": -0.08, "mean_absolute_difference_as_percent_of_the_mean_size": 7.7, "mean_absolute_difference_in_changes_between_members_as_percent_of_their_mean_size": 4.3}}}]}